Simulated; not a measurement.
{"formula": "CsRb2Bi", "space_group": "Fm-3m", "property": "orbital make-up of the electronic states", "method": {"name": "r²SCAN+rVV10, with Löwdin's projections of the states", "program": "our DFT code", "known_error": "In our tests on 61 crystals, our DFT code and VASP agreed within 0.05 eV on a centre and 1 point on a share nine times in ten, but another choice of orbitals often changes a share by 10 to 60% of itself, and typically moves a centre by 0.1 eV, or by 0.3 for an early metal's d and 0.7 for a metal's p."}, "notes": ["Our DFT code projects the states on free atoms' orbitals, made orthogonal by Löwdin's method, and our own script averages over energy, so counts and shares are approximate.", "A shell's centre is the mean energy of the middle 80% of its filled states, over all its element's atoms, and its marks are the means around their 10% and 90% points. Its count includes its share of the bonds, so a formally empty shell has one too.", "Energies are from the valence-band top, and states are counted down to −17 eV. A shell may have gaps between its marks, so its centre is a mean and needn't be a level. Weight in a distant band can pull a mark far out, and the centre too.", "The shares of the highest filled and the lowest empty state are means over any states that are degenerate with them. Those within 0.3 eV can differ, since a flatter band nearby can outweigh that state.", "The empty d shell of Cs isn't projected on, so the other atoms' shares take in part of that weight.", "These states are calculated without spin–orbit coupling, which would split Bi 6p, Cs 5p and Rb 4p, and could mix or swap the make-up of the band edges.", "The remaining notes are on the crystal's structure and ground state.", "The ground state's two gaps alone don't show whether spin–orbit coupling has inverted the bands.", "Without spin–orbit coupling, the gap in r²SCAN+rVV10 of a compound of Pb, Bi or Po can be far wider than the real one, as it is in PbTe and Bi₂Te₃.", "With spin–orbit coupling a gap in r²SCAN+rVV10 is usually too narrow, unless the bands are inverted, so it needn't be nearer the real one than the gap without."], "caution": "Some of these results are doubtful; see the notes after them.", "structure": {"cell": {"a": 8.95}, "sites": [["Cs", "4a", 0, 0, 0], ["Rb", "8c", 0.25, 0.25, 0.25], ["Bi", "4b", 0.5, 0.5, 0.5]], "relaxed_in": "r²SCAN+rVV10", "starting_structure": "a calculated one from the Materials Project"}, "values": {"filled_shells": {"Cs 5p": {"electrons_per_atom": 6.0, "centre_eV": -10.37, "lower_mark_eV": -10.5, "upper_mark_eV": -10.3}, "Rb 4p": {"electrons_per_atom": 6.0, "centre_eV": -12.31, "lower_mark_eV": -12.4, "upper_mark_eV": -12.2}, "Bi 6s": {"electrons_per_atom": 1.8, "centre_eV": -8.91, "lower_mark_eV": -9.0, "upper_mark_eV": -8.9}, "Bi 6p": {"electrons_per_atom": 4.8, "centre_eV": -0.39, "lower_mark_eV": -0.9, "upper_mark_eV": -0.1}}, "shares_within_0.3_eV_of_the_valence_band_top_percent": {"Bi 6p": 89, "the rest": 11}, "shares_within_0.3_eV_of_the_conduction_band_bottom_percent": {"Bi 6s": 19, "Bi 6p": 10, "the rest": 71}, "shares_of_the_highest_filled_state_percent": {"Bi 6p": 95, "the rest": 5}, "shares_of_the_lowest_empty_state_percent": {"Bi 6s": 22, "the rest": 78}}, "ground_state": {"method": "r²SCAN+rVV10", "program": "our DFT code", "energy_above_hull_meV_per_atom": 0, "magnetic_order": "none"}, "notes_on_the_results": {"notes": ["The highest energy at which Cs 5p holds most of the states is −10.27 eV, and the next band begins 1.20 eV above that. The highest energy at which Rb 4p holds most of the states is −12.17 eV, and the next band begins 1.70 eV above that.", "The rest of the states lies in shells that aren't named, such as most elements' outer s, or in no orbital, as between the atoms. At the conduction-band bottom it is so large that the named shells are a poor description. Most metals' empty p shells aren't projected on, so their neighbours' counts and shares take in part of that weight."]}, "run_times": {"this_property": ["Our DFT code, r²SCAN+rVV10 single point with density of states (4 atoms, 6×6×6 k-mesh, 11×11×11 k-mesh for the density of states): 26 s on 4 vCPUs (Intel Xeon)."]}}